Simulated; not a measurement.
{"formula": "MgGaSn2", "space_group": "Cmmm", "property": "Bader charges", "method": {"name": "r²SCAN, with Bader's analysis of the density", "program": "our DFT code", "known_error": "In our tests on over 100 crystals, our DFT code's and VASP's mean charges of an element differed by 0.01 e in the median, and by about 0.3 e at most, in perchlorates, where our DFT code's match a calculation with all the electrons."}, "notes": ["A Bader charge is not an oxidation state: in a salt it's usually smaller, and in an alloy it also counts how the atoms share the space.", "Our own script averages the atoms' charges, and gives any maximum of the density on a bond between two like atoms of a non-metal or metalloid to those atoms.", "Electrons between the atoms, as in an electride, count as an atom's unless the density has a maximum there.", "The values leave out spin–orbit coupling.", "The remaining notes are on the crystal's structure and ground state.", "r²SCAN puts grey tin, the reference for Sn, about 0.1 eV per atom too far below white tin, the metal (against the real difference in Mehl et al., arXiv:2010.07168). So a metal's formation energy can be about 0.1 eV too high for each Sn atom, as our fit to measured intermetallics also finds, with a wide scatter. That changes its energy above the hull only where elemental Sn is a competing phase."], "structure": {"cell": {"a": 6.534, "b": 8.477, "c": 3.337}, "sites": [["Mg", "2a", 0, 0, 0], ["Ga", "2b", 0.5, 0, 0], ["Sn", "4f", 0.25, 0.25, 0.5]], "relaxed_in": "r²SCAN", "starting_structure": "a calculated one from the Alexandria database"}, "values": {"mean_charges_e": {"Mg": 1.51, "Ga": -0.13, "Sn": -0.69}, "mean_basin_volumes_Å3": {"Mg": 7.5, "Ga": 21.5, "Sn": 31.7}}, "ground_state": {"method": "r²SCAN", "program": "our DFT code", "energy_above_hull_meV_per_atom": 172, "magnetic_order": "none"}, "run_times": {"this_property": ["Our DFT code, r²SCAN single point with Bader charges (4 atoms, 2,200 k-points): 44 s on 4 vCPUs (Intel Xeon)."]}}